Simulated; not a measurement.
{"material": "monolayer MoSSe (S side down) on Sb(01-12)", "family": "contacts to monolayer semiconductors", "design": {"channel": "S-down-MoSSe", "contact": "Sb", "face": "(01-12)"}, "system": "monolayer MoSSe (S side down) on Sb(01-12)", "channel": "MoSSe (S side down)", "contact": "Sb", "contact_structure": "arsenic type", "contact_face": "(01-12)", "method": "One unstrained sheet on a slab of the contact, relaxed in r²SCAN+rVV10 by our DFT code, with 0.1 eV of Gaussian smearing, from a structure that the learned potential PET-MAD had chosen and relaxed. The Fermi level and the electrostatic potential are from r²SCAN+rVV10 single points in our DFT code. The work of separation is from r²SCAN+rVV10 single points on the whole and its two parts, in our DFT code. The free sheet's HSE06 band edges, from our DFT code, with corrections for spin–orbit coupling and the k-mesh from r²SCAN+rVV10 in VASP 6.6.1 (our patched build), are placed by the electrostatic potential at the sheet's innermost atoms. The values are the cells' weighted mean. The sheet can shift the work function even of this contact's underside, so that is taken from a single point on each bare slab, with the contact's atoms left in place, in r²SCAN+rVV10 in our DFT code. The change in the vacuum level is counted from that bare underside too, so it includes any change that the sheet makes by moving the contact's top atoms.", "check_against_measurements": {"summary": "Against published spectra of 18 monolayers on clean conductors (such as those of Bruix et al.), hole barriers were 0.20 eV off (root mean square, and 0.64 at worst), and the change from one channel to another 0.13 eV off, while three monolayer transistors' electron barriers (Xing et al. and Liu et al.) were 0.16 to 0.63 eV under the calculated ones. The change from one contact to another is much less sure: in those spectra it was 0.23 eV off, no better than predicting no change (0.20), and in devices, mostly of thicker flakes that were calculated as one sheet, it was 0.34 eV off against 0.42, a gain that rests on one laboratory's series, with only 5 of 14 large calculated changes measured at half their size or more. One more measured contact gave no result, as its relaxation didn't settle. A later comparison, with one spectrum each of MoSSe, WSSe, PtTe₂, phosphorene, arsenene and PbI₂ (such as that of Sakano et al.), was worse: their hole barriers were 0.38 eV off (0.73 for phosphorene), and a change of channel 0.41 eV, against 0.73 for predicting none. Beyond those, only the dichalcogenides of Mo and W, PtSe₂, InSe and GaSe were compared. The other properties, the metallic compounds and most of the other contacts weren't.", "properties": {"electron barrier": {"bar": "missed, with an error of 0.23 eV in a change of contact in spectra, against 0.20 for predicting no change, though it met the bar in devices and, over all the spectra, for a change of channel", "least_change_taken_as_resolved": "0.45 eV"}, "hole barrier": {"bar": "missed, with an error of 0.23 eV in a change of contact in spectra, against 0.20 for predicting no change, though it met the bar in devices and, over all the spectra, for a change of channel", "least_change_taken_as_resolved": "0.45 eV"}}, "failed": {"a barrier's change between two contacts, against spectra": "an error in a change of 0.23 eV, against a bar of 0.40 and 0.20 for predicting no change, though it beat that against devices"}}, "limits": "This is an ideal, clean and static contact to an undoped sheet, unlike a metal that is evaporated straight onto one. The free sheet's edges are moved rigidly, which leaves out the contact's screening of the gap and the mixing of their states. Barriers read from transistors can be far lower. Only pure Fe, Co and Ni have spin, and no charge density wave is looked for, though a contact's free top layer can relax into one. A thin slab's work function and the change in its vacuum level swing with its thickness, and the sheet can settle differently on each slab. Here the two slabs' changes are 0.06 eV apart (1.3% of the work function).", "notes": ["its edges are moved with the potential at its middle, so once carriers enter a band that lies on one side, the barriers can be off by about 0.3 eV"], "definitions": "The electron barrier is the sheet's conduction edge less the Fermi level, and the hole barrier the Fermi level less its valence edge. The spacing is between the two facing planes of atoms. The work of separation parts the two without letting either relax.", "free_sheet": {"structure": "Janus 2H", "lattice_A": [3.237, 3.237], "ionisation_energy_eV": 6.376, "electron_affinity_eV": 4.429}, "values": {"electron_barrier_eV": 0.245, "hole_barrier_eV": 1.703, "work_function_of_slab_underside_eV": 4.276, "vacuum_level_change_on_adding_sheet_eV": -0.333, "rigid_work_of_separation_J_per_m2": 0.365, "spacing_between_outer_planes_A": 3.322}, "cells": [{"contact_thickness": "8 planes", "contact_strains": [0.026, -0.0337], "area_A2": 136.09, "weight": 0.5, "values": {"electron_barrier_eV": 0.189, "hole_barrier_eV": 1.758, "work_function_of_slab_underside_eV": 4.243, "vacuum_level_change_on_adding_sheet_eV": -0.362, "rigid_work_of_separation_J_per_m2": 0.347, "spacing_between_outer_planes_A": 3.312}, "largest_force_eV_per_A": 0.012, "structure_from_learned_potential": {"cell_A": [[-4.855, -8.409, 0.0], [11.328, -8.409, 0.0], [0.0, 0.0, 29.703]], "symbols": ["Mo", "S", "Se", "Mo", "S", "Se", "Mo", "S", "Se", "Mo", "S", "Se", "Mo", "S", "Se", "Mo", "S", "Se", "Mo", "S", "Se", "Mo", "S", "Se", "Mo", "S", "Se", "Mo", "S", "Se", "Mo", "S", "Se", "Mo", "S", "Se", "Mo", "S", "Se", "Mo", "S", "Se", "Mo", "S", "Se", "Sb", "Sb", "Sb", "Sb", "Sb", "Sb", "Sb", "Sb", "Sb", "Sb", "Sb", "Sb", "Sb", "Sb", "Sb", "Sb", "Sb", "Sb", "Sb", "Sb", "Sb", "Sb", "Sb", "Sb", "Sb", "Sb", "Sb", "Sb", "Sb", "Sb", "Sb", "Sb", "Sb", "Sb", "Sb", "Sb", "Sb", "Sb", "Sb", "Sb", "Sb", "Sb", "Sb", "Sb", "Sb", "Sb", "Sb", "Sb", "Sb", "Sb", "Sb", "Sb", "Sb", "Sb", "Sb", "Sb"], "positions_A": [[4.054, -22.281, 21.007], [4.055, -20.416, 19.473], [4.051, -20.41, 22.686], [2.437, -19.474, 21.001], [2.434, -17.601, 19.477], [2.44, -17.608, 22.686], [0.821, -16.668, 21.011], [0.823, -14.796, 19.489], [0.828, -14.802, 22.694], [8.909, -25.08, 21.022], [8.917, -23.211, 19.498], [8.913, -23.212, 22.703], [7.294, -22.28, 21.019], [7.293, -20.418, 19.483], [7.286, -20.41, 22.698], [5.671, -19.482, 21.007], [5.671, -17.611, 19.481], [5.668, -17.609, 22.686], [4.054, -16.671, 21.002], [4.062, -14.8, 19.475], [4.061, -14.802, 22.683], [2.442, -13.863, 21.007], [2.436, -11.99, 19.479], [2.444, -12.0, 22.694], [10.532, -22.278, 21.02], [10.53, -20.409, 19.494], [10.529, -20.41, 22.7], [8.906, -19.481, 21.018], [8.908, -17.614, 19.494], [8.903, -17.61, 22.698], [7.289, -16.675, 21.01], [7.3, -14.81, 19.476], [7.29, -14.804, 22.687], [5.679, -13.868, 21.001], [5.673, -11.994, 19.471], [5.677, -12.001, 22.683], [4.055, -11.065, 21.008], [4.051, -9.189, 19.492], [4.06, -9.199, 22.694], [12.15, -19.476, 21.019], [12.144, -17.606, 19.499], [12.146, -17.608, 22.703], [10.525, -16.677, 21.02], [10.535, -14.81, 19.494], [10.524, -14.804, 22.697], [-0.073, 0.186, 16.122], [2.466, -3.413, 16.122], [5.001, -7.028, 16.118], [7.552, -10.627, 16.116], [-1.245, -5.814, 16.126], [1.315, -9.424, 16.118], [3.85, -13.034, 16.118], [0.501, -12.237, 16.134], [7.9, -7.434, 16.134], [-0.882, -2.622, 16.127], [1.652, -6.228, 16.128], [4.213, -9.843, 16.138], [6.744, -13.436, 16.132], [-2.029, -8.63, 16.132], [-1.846, -8.851, 13.26], [0.697, -12.455, 13.26], [8.095, -7.65, 13.26], [-0.69, -2.845, 13.26], [1.853, -6.449, 13.26], [4.396, -10.053, 13.26], [6.94, -13.657, 13.26], [3.641, -12.804, 13.244], [6.184, -16.408, 13.244], [2.254, -3.194, 13.244], [4.797, -6.798, 13.244], [7.34, -10.402, 13.244], [-1.445, -5.597, 13.244], [1.098, -9.201, 13.244], [1.164, -9.294, 9.862], [3.707, -12.898, 9.862], [6.25, -16.502, 9.862], [2.32, -3.287, 9.862], [4.863, -6.891, 9.862], [7.406, -10.495, 9.862], [-1.379, -5.69, 9.862], [6.65, -13.247, 9.869], [-2.135, -8.442, 9.869], [0.408, -12.046, 9.869], [7.806, -7.24, 9.869], [-0.979, -2.435, 9.869], [1.564, -6.039, 9.869], [4.107, -9.643, 9.869], [4.173, -9.736, 7.012], [6.716, -13.34, 7.012], [-2.069, -8.535, 7.012], [0.474, -12.139, 7.012], [7.872, -7.333, 7.012], [-0.913, -2.528, 7.012], [1.63, -6.132, 7.012], [-1.669, -5.28, 7.0], [0.874, -8.884, 7.0], [3.418, -12.488, 7.0], [5.961, -16.092, 7.0], [2.03, -2.877, 7.0], [4.574, -6.481, 7.0], [7.117, -10.085, 7.0]]}, "structure_after_dft": {"cell_A": [[-4.855, -8.409, 0.0], [11.328, -8.409, 0.0], [0.0, 0.0, 29.703]], "symbols": ["Mo", "S", "Se", "Mo", "S", "Se", "Mo", "S", "Se", "Mo", "S", "Se", "Mo", "S", "Se", "Mo", "S", "Se", "Mo", "S", "Se", "Mo", "S", "Se", "Mo", "S", "Se", "Mo", "S", "Se", "Mo", "S", "Se", "Mo", "S", "Se", "Mo", "S", "Se", "Mo", "S", "Se", "Mo", "S", "Se", "Sb", "Sb", "Sb", "Sb", "Sb", "Sb", "Sb", "Sb", "Sb", "Sb", "Sb", "Sb", "Sb", "Sb", "Sb", "Sb", "Sb", "Sb", "Sb", "Sb", "Sb", "Sb", "Sb", "Sb", "Sb", "Sb", "Sb", "Sb", "Sb", "Sb", "Sb", "Sb", "Sb", "Sb", "Sb", "Sb", "Sb", "Sb", "Sb", "Sb", "Sb", "Sb", "Sb", "Sb", "Sb", "Sb", "Sb", "Sb", "Sb", "Sb", "Sb", "Sb", "Sb", "Sb", "Sb", "Sb"], "positions_A": [[4.058, -22.283, 21.048], [4.059, -20.417, 19.517], [4.052, -20.409, 22.732], [2.439, -19.473, 21.038], [2.435, -17.602, 19.513], [2.444, -17.606, 22.73], [0.823, -16.664, 21.051], [0.817, -14.793, 19.527], [0.837, -14.801, 22.745], [8.911, -25.078, 21.073], [8.923, -23.212, 19.556], [8.914, -23.209, 22.762], [7.295, -22.281, 21.063], [7.302, -20.416, 19.533], [7.281, -20.413, 22.754], [5.674, -19.479, 21.047], [5.68, -17.608, 19.524], [5.665, -17.609, 22.738], [4.058, -16.669, 21.038], [4.066, -14.796, 19.518], [4.064, -14.8, 22.728], [2.445, -13.863, 21.041], [2.439, -11.988, 19.521], [2.447, -12.0, 22.739], [10.536, -22.275, 21.071], [10.521, -20.407, 19.551], [10.537, -20.408, 22.762], [8.908, -19.481, 21.078], [8.907, -17.621, 19.558], [8.905, -17.605, 22.762], [7.291, -16.676, 21.062], [7.301, -14.817, 19.524], [7.291, -14.8, 22.74], [5.682, -13.865, 21.04], [5.672, -11.991, 19.514], [5.682, -11.998, 22.732], [4.06, -11.059, 21.05], [4.049, -9.181, 19.549], [4.066, -9.195, 22.75], [12.149, -19.473, 21.059], [12.147, -17.603, 19.539], [12.146, -17.609, 22.757], [10.527, -16.676, 21.066], [10.536, -14.812, 19.535], [10.525, -14.803, 22.749], [-0.064, 0.158, 15.964], [2.474, -3.453, 15.965], [5.002, -7.07, 15.965], [7.561, -10.658, 15.962], [-1.243, -5.839, 15.959], [1.319, -9.468, 15.964], [3.851, -13.076, 15.963], [0.5, -12.231, 16.225], [7.878, -7.427, 16.226], [-0.889, -2.6, 16.226], [1.628, -6.212, 16.212], [4.202, -9.842, 16.212], [6.732, -13.415, 16.227], [-2.035, -8.606, 16.209], [-1.846, -8.851, 13.331], [0.697, -12.455, 13.331], [8.095, -7.65, 13.331], [-0.69, -2.845, 13.331], [1.853, -6.449, 13.331], [4.396, -10.053, 13.331], [6.94, -13.657, 13.331], [3.641, -12.804, 13.072], [6.184, -16.408, 13.072], [2.254, -3.194, 13.072], [4.797, -6.798, 13.072], [7.34, -10.402, 13.072], [-1.445, -5.597, 13.072], [1.098, -9.201, 13.072], [1.164, -9.294, 9.73], [3.707, -12.898, 9.73], [6.25, -16.502, 9.73], [2.32, -3.287, 9.73], [4.863, -6.891, 9.73], [7.406, -10.495, 9.73], [-1.379, -5.69, 9.73], [6.65, -13.247, 9.996], [-2.135, -8.442, 9.996], [0.408, -12.046, 9.996], [7.806, -7.24, 9.996], [-0.979, -2.435, 9.996], [1.564, -6.039, 9.996], [4.107, -9.643, 9.996], [4.173, -9.736, 7.128], [6.716, -13.34, 7.128], [-2.069, -8.535, 7.128], [0.474, -12.139, 7.128], [7.872, -7.333, 7.128], [-0.913, -2.528, 7.128], [1.63, -6.132, 7.128], [-1.669, -5.28, 6.814], [0.874, -8.884, 6.814], [3.418, -12.488, 6.814], [5.961, -16.092, 6.814], [2.03, -2.877, 6.814], [4.574, -6.481, 6.814], [7.117, -10.085, 6.814]]}}, {"contact_thickness": "10 planes", "contact_strains": [0.026, -0.0337], "area_A2": 136.09, "weight": 0.5, "values": {"electron_barrier_eV": 0.3, "hole_barrier_eV": 1.647, "work_function_of_slab_underside_eV": 4.309, "vacuum_level_change_on_adding_sheet_eV": -0.305, "rigid_work_of_separation_J_per_m2": 0.384, "spacing_between_outer_planes_A": 3.331}, "largest_force_eV_per_A": 0.017, "structure_from_learned_potential": {"cell_A": [[-4.855, -8.409, 0.0], [11.328, -8.409, 0.0], [0.0, 0.0, 32.757]], "symbols": ["Mo", "S", "Se", "Mo", "S", "Se", "Mo", "S", "Se", "Mo", "S", "Se", "Mo", "S", "Se", "Mo", "S", "Se", "Mo", "S", "Se", "Mo", "S", "Se", "Mo", "S", "Se", "Mo", "S", "Se", "Mo", "S", "Se", "Mo", "S", "Se", "Mo", "S", "Se", "Mo", "S", "Se", "Mo", "S", "Se", "Sb", "Sb", "Sb", "Sb", "Sb", "Sb", "Sb", "Sb", "Sb", "Sb", "Sb", "Sb", "Sb", "Sb", "Sb", "Sb", "Sb", "Sb", "Sb", "Sb", "Sb", "Sb", "Sb", "Sb", "Sb", "Sb", "Sb", "Sb", "Sb", "Sb", "Sb", "Sb", "Sb", "Sb", "Sb", "Sb", "Sb", "Sb", "Sb", "Sb", "Sb", "Sb", "Sb", "Sb", "Sb", "Sb", "Sb", "Sb", "Sb", "Sb", "Sb", "Sb", "Sb", "Sb", "Sb", "Sb", "Sb", "Sb", "Sb", "Sb", "Sb", "Sb", "Sb", "Sb", "Sb", "Sb", "Sb", "Sb", "Sb", "Sb"], "positions_A": [[-3.913, -18.124, 24.061], [-3.915, -16.252, 22.533], [-3.912, -16.255, 25.745], [-5.528, -15.318, 24.065], [-5.527, -13.445, 22.544], [-5.523, -13.451, 25.749], [-7.145, -12.517, 24.073], [-7.147, -10.646, 22.552], [-7.146, -10.65, 25.755], [0.945, -20.927, 24.075], [0.944, -19.064, 22.542], [0.938, -19.06, 25.756], [-0.678, -18.13, 24.067], [-0.68, -16.259, 22.541], [-0.682, -16.257, 25.747], [-2.297, -15.322, 24.062], [-2.288, -13.45, 22.537], [-2.29, -13.451, 25.742], [-3.908, -12.512, 24.064], [-3.911, -10.641, 22.534], [-3.906, -10.649, 25.75], [-5.527, -9.714, 24.073], [-5.534, -7.844, 22.552], [-5.531, -7.847, 25.758], [2.557, -18.129, 24.075], [2.558, -16.262, 22.551], [2.554, -16.258, 25.756], [0.938, -15.324, 24.068], [0.948, -13.457, 22.537], [0.94, -13.453, 25.748], [-0.672, -12.517, 24.061], [-0.675, -10.645, 22.531], [-0.673, -10.648, 25.743], [-2.294, -9.714, 24.064], [-2.296, -7.841, 22.546], [-2.29, -7.846, 25.748], [-3.914, -6.91, 24.074], [-3.907, -5.041, 22.551], [-3.909, -5.043, 25.756], [4.176, -15.326, 24.076], [4.183, -13.457, 22.556], [4.176, -13.453, 25.754], [2.558, -12.521, 24.068], [2.562, -10.656, 22.534], [2.557, -10.65, 25.747], [-0.065, 0.195, 19.212], [2.475, -3.41, 19.22], [5.022, -7.008, 19.216], [7.56, -10.612, 19.222], [-1.228, -5.816, 19.218], [1.319, -9.413, 19.214], [3.853, -13.01, 19.226], [0.488, -12.218, 19.188], [7.893, -7.411, 19.193], [-0.902, -2.611, 19.189], [1.645, -6.215, 19.19], [4.186, -9.812, 19.178], [6.725, -13.418, 19.185], [-2.048, -8.624, 19.196], [-1.846, -8.851, 16.256], [0.697, -12.455, 16.256], [8.095, -7.65, 16.256], [-0.69, -2.845, 16.256], [1.853, -6.449, 16.256], [4.396, -10.053, 16.256], [6.94, -13.657, 16.256], [3.641, -12.804, 16.261], [6.184, -16.408, 16.261], [2.254, -3.194, 16.261], [4.797, -6.798, 16.261], [7.34, -10.402, 16.261], [-1.445, -5.597, 16.261], [1.098, -9.201, 16.261], [1.164, -9.294, 13.132], [3.707, -12.898, 13.132], [6.25, -16.502, 13.132], [2.32, -3.287, 13.132], [4.863, -6.891, 13.132], [7.406, -10.495, 13.132], [-1.379, -5.69, 13.132], [6.65, -13.247, 13.09], [-2.135, -8.442, 13.09], [0.408, -12.046, 13.09], [7.806, -7.24, 13.09], [-0.979, -2.435, 13.09], [1.564, -6.039, 13.09], [4.107, -9.643, 13.09], [4.173, -9.736, 9.952], [6.716, -13.34, 9.952], [-2.069, -8.535, 9.952], [0.474, -12.139, 9.952], [7.872, -7.333, 9.952], [-0.913, -2.528, 9.952], [1.63, -6.132, 9.952], [-1.669, -5.28, 9.952], [0.874, -8.884, 9.952], [3.418, -12.488, 9.952], [5.961, -16.092, 9.952], [2.03, -2.877, 9.952], [4.574, -6.481, 9.952], [7.117, -10.085, 9.952], [7.182, -10.178, 7.029], [-1.603, -5.373, 7.029], [0.94, -8.977, 7.029], [3.483, -12.581, 7.029], [6.026, -16.185, 7.029], [2.096, -2.97, 7.029], [4.639, -6.574, 7.029], [1.341, -5.722, 7.0], [3.884, -9.326, 7.0], [6.427, -12.93, 7.0], [-2.358, -8.125, 7.0], [0.185, -11.729, 7.0], [7.583, -6.924, 7.0], [-1.202, -2.118, 7.0]]}, "structure_after_dft": {"cell_A": [[-4.855, -8.409, 0.0], [11.328, -8.409, 0.0], [0.0, 0.0, 32.757]], "symbols": ["Mo", "S", "Se", "Mo", "S", "Se", "Mo", "S", "Se", "Mo", "S", "Se", "Mo", "S", "Se", "Mo", "S", "Se", "Mo", "S", "Se", "Mo", "S", "Se", "Mo", "S", "Se", "Mo", "S", "Se", "Mo", "S", "Se", "Mo", "S", "Se", "Mo", "S", "Se", "Mo", "S", "Se", "Mo", "S", "Se", "Sb", "Sb", "Sb", "Sb", "Sb", "Sb", "Sb", "Sb", "Sb", "Sb", "Sb", "Sb", "Sb", "Sb", "Sb", "Sb", "Sb", "Sb", "Sb", "Sb", "Sb", "Sb", "Sb", "Sb", "Sb", "Sb", "Sb", "Sb", "Sb", "Sb", "Sb", "Sb", "Sb", "Sb", "Sb", "Sb", "Sb", "Sb", "Sb", "Sb", "Sb", "Sb", "Sb", "Sb", "Sb", "Sb", "Sb", "Sb", "Sb", "Sb", "Sb", "Sb", "Sb", "Sb", "Sb", "Sb", "Sb", "Sb", "Sb", "Sb", "Sb", "Sb", "Sb", "Sb", "Sb", "Sb", "Sb", "Sb", "Sb", "Sb"], "positions_A": [[-3.909, -18.121, 24.044], [-3.911, -16.25, 22.519], [-3.911, -16.254, 25.74], [-5.527, -15.313, 24.05], [-5.526, -13.439, 22.532], [-5.516, -13.449, 25.747], [-7.141, -12.513, 24.065], [-7.149, -10.642, 22.546], [-7.141, -10.647, 25.761], [0.948, -20.927, 24.07], [0.948, -19.062, 22.538], [0.94, -19.059, 25.762], [-0.674, -18.127, 24.061], [-0.674, -16.261, 22.537], [-0.682, -16.256, 25.752], [-2.292, -15.319, 24.053], [-2.286, -13.451, 22.526], [-2.285, -13.447, 25.74], [-3.902, -12.51, 24.05], [-3.911, -10.638, 22.522], [-3.899, -10.646, 25.746], [-5.525, -9.71, 24.065], [-5.534, -7.84, 22.549], [-5.526, -7.846, 25.764], [2.561, -18.126, 24.073], [2.56, -16.261, 22.552], [2.554, -16.256, 25.766], [0.94, -15.324, 24.065], [0.952, -13.463, 22.527], [0.94, -13.449, 25.748], [-0.668, -12.515, 24.044], [-0.672, -10.644, 22.514], [-0.67, -10.646, 25.735], [-2.289, -9.708, 24.048], [-2.299, -7.834, 22.536], [-2.284, -7.844, 25.748], [-3.912, -6.908, 24.069], [-3.906, -5.039, 22.548], [-3.904, -5.04, 25.762], [4.177, -15.323, 24.078], [4.188, -13.46, 22.554], [4.178, -13.449, 25.762], [2.564, -12.521, 24.059], [2.568, -10.656, 22.526], [2.556, -10.648, 25.745], [-0.066, 0.155, 19.198], [2.464, -3.441, 19.212], [5.023, -7.029, 19.204], [7.552, -10.646, 19.21], [-1.244, -5.85, 19.202], [1.315, -9.437, 19.207], [3.838, -13.032, 19.195], [0.493, -12.192, 19.16], [7.908, -7.391, 19.154], [-0.892, -2.599, 19.164], [1.642, -6.198, 19.16], [4.2, -9.785, 19.159], [6.722, -13.402, 19.156], [-2.035, -8.614, 19.154], [-1.846, -8.851, 16.248], [0.697, -12.455, 16.248], [8.095, -7.65, 16.248], [-0.69, -2.845, 16.248], [1.853, -6.449, 16.248], [4.396, -10.053, 16.248], [6.94, -13.657, 16.248], [3.641, -12.804, 16.265], [6.184, -16.408, 16.265], [2.254, -3.194, 16.265], [4.797, -6.798, 16.265], [7.34, -10.402, 16.265], [-1.445, -5.597, 16.265], [1.098, -9.201, 16.265], [1.164, -9.294, 13.144], [3.707, -12.898, 13.144], [6.25, -16.502, 13.144], [2.32, -3.287, 13.144], [4.863, -6.891, 13.144], [7.406, -10.495, 13.144], [-1.379, -5.69, 13.144], [6.65, -13.247, 13.069], [-2.135, -8.442, 13.069], [0.408, -12.046, 13.069], [7.806, -7.24, 13.069], [-0.979, -2.435, 13.069], [1.564, -6.039, 13.069], [4.107, -9.643, 13.069], [4.173, -9.736, 9.957], [6.716, -13.34, 9.957], [-2.069, -8.535, 9.957], [0.474, -12.139, 9.957], [7.872, -7.333, 9.957], [-0.913, -2.528, 9.957], [1.63, -6.132, 9.957], [-1.669, -5.28, 9.984], [0.874, -8.884, 9.984], [3.418, -12.488, 9.984], [5.961, -16.092, 9.984], [2.03, -2.877, 9.984], [4.574, -6.481, 9.984], [7.117, -10.085, 9.984], [7.182, -10.178, 7.079], [-1.603, -5.373, 7.079], [0.94, -8.977, 7.079], [3.483, -12.581, 7.079], [6.026, -16.185, 7.079], [2.096, -2.97, 7.079], [4.639, -6.574, 7.079], [1.341, -5.722, 7.012], [3.884, -9.326, 7.012], [6.427, -12.93, 7.012], [-2.358, -8.125, 7.012], [0.185, -11.729, 7.012], [7.583, -6.924, 7.012], [-1.202, -2.118, 7.012]]}}], "notes_on_the_results": {"notes": ["in the first cell, the slab no longer has its crystal's structure, since two of its planes that were built 0.21 Å apart have changed places, and lie 0.27 Å apart", "in the second cell, the slab no longer has its crystal's structure, since two of its planes that were built 0.21 Å apart are now nearly level (0.03 Å apart)", "the sheet is polar, so its ionisation energy and affinity are those of the side that faces the contact; on the free sheet's far side the vacuum level differs from that side's by −0.74 eV, in r²SCAN+rVV10", "in the slab's own method the sheet's conduction edge lies at +0.09 eV from the Fermi level, so with 0.1 eV of smearing electrons enter that band and hold the Fermi level there; the electron barrier uses HSE06's edge with its spin–orbit shift, which lies at +0.16 eV from that one"]}, "run_times": ["starting structure from the learned potential PET-MAD, 2 runs (101 to 115 atoms): 31 to 46 s each on 16 vCPUs (AMD EPYC, Intel Xeon).", "r²SCAN+rVV10 relaxation in our DFT code, 2 runs (101 to 115 atoms): 617 to 1,126 s each on 60 vCPUs (AMD EPYC).", "r²SCAN+rVV10 single point in our DFT code, 2 runs (101 to 115 atoms): 178 to 277 s each on 60 vCPUs (AMD EPYC, Intel Xeon).", "r²SCAN+rVV10 single points on the whole and its two parts in our DFT code, 2 runs (101 to 115 atoms): 227 to 344 s each on 60 vCPUs (AMD EPYC, Intel Xeon).", "single point in r²SCAN+rVV10, in our DFT code, 2 runs (56 to 70 atoms): 59 to 74 s each on 16 vCPUs (AMD EPYC)."]}